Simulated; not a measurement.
{"property": "binding of a point defect to a dislocation", "host": "SiC", "host_structure": "4H", "dislocation": "Frank partial of vacancy type", "burgers_vector": "1/4[0001], 2.52 Å long", "line": "⟨11-20⟩", "fault_plane": "(0001)", "core": "Si core", "form": "a bonding that a classical potential proposed, split or spread over 6 Å", "defect": "Cl in place of C", "series": ["Substitutes for C, and its vacancy, at the Frank partial of vacancy type (Si core) in 4H-SiC, by defect", "Cl in place of C at the dislocations of 4H-SiC, by dislocation"], "definition": "The defect's energy in the perfect crystal less that at its best place found at the core, each over the same cell without it, so that a positive value means attraction. The defect is defined by the atoms added and removed, and may take any shape. The main value has the Fermi level at the middle of each method's own gap, and on each side the charge that HSE06 makes stable there, among those found. The cores' own bands keep their filling.", "cell": "A periodic cell of 720 atoms, 12.3 Å long along the line, has two straight dislocations of opposite sign, joined by a ribbon of Frank stacking fault. Each lies 16 Å from the nearest other, and the cell was strained to cancel its mean stress, except along the line. The two cores are chemically unlike. One dislocation takes the defect.", "method": "Plane-wave PAW DFT in our DFT code, at 0 K, with no vibrations or spin–orbit coupling. Every run has a cutoff of 330 eV (the middle of its fade, and below the program's default for many elements) and Gaussian smearing of 0.01 eV. r²SCAN relaxed the structures, at its own lattice. The values in HSE06 and a dielectric-dependent r²SCAN hybrid (15.1% exact exchange, which is 1/ε∞ in r²SCAN) are single points on those. Each supercell's energy follows our DFT code's search for lower electronic states, magnetic ones included. The reference is a perfect supercell of 768 atoms with the same length along the line. Forces are under 0.02 eV/Å, at the k-point (¼, ¼, ¼). Charged cells have Kumagai and Oba's correction, with r²SCAN's static permittivity (a mean of 10.0), and the two cells are aligned by the potential at the atoms farthest from the cores. A charge counts only where our own test finds its carriers bound to the defect, and not spread through the cell or along a core. A carrier that only a hybrid's own relaxation would trap is missed.", "search": "At the core the learned potential PET-MAD made 56 relaxations, from unlike sites and from random leaps. At each charge of the main search another learned potential relaxed 36 starts. DFT relaxed 17 structures: the lowest of those and some sites picked for their strain or bonding, and at other charges its own lowest and some with a bond opened, and some for their likeness to the crystal's best. The perfect crystal was searched likewise, with 10 in DFT.", "known_errors": "This kind of calculation missed its small check against measurements. In Si, r²SCAN binds neutral O 44% and neutral B 90% more strongly than measured, and neutral Au 53% more weakly, though measurements average over sites. A weaker check of sites, mostly against images of nitride alloys, passed with 9 of 10: in eight cases in GaN, AlN and diamond (four from one experiment) r²SCAN puts the solute on the observed side of the core, as its size alone would, and in GaN it picks the dislocation that gathers more Al, but not the one that gathers more Mg. Binding energies in other hosts, and the charge levels, are unchecked. In 15 repeats, a cell with 1.8 times the atoms changed r²SCAN's binding by 0.025 eV (3%) on average, and by up to 0.08 eV (20%) for a charged dopant in GaAs. In 5, a longer line changed it by 0.016 eV (1%) on average. In 29 random cases, two searches from different seeds, one twice as wide and neither with exchanges of atoms, gave main values within 0.05 eV in 25. For a vacancy and an interstitial in SiC they differed by 0.6 and 0.7 eV (19 and 66%). In 6 cases the energy at some charge differed by over 0.1 eV, so the other charges and the levels are less sure. On 67 bindings in 14 semiconductors, r²SCAN in VASP differed by 0.024 eV (2%) on average, and at most by 0.18 eV (43%), for Cu in InP. That leaves out five in which VASP ended in another spin state, and those in which it gave no value. In 58 tests of r²SCAN, PBEsol and RPBE on small cells, these settings gave forces within 0.5% of those at 600 eV with the default cores.", "doubts": ["Some of these results are doubtful; see the notes after them."], "charge": {"at_the_core": 1, "in_the_perfect_crystal": 3}, "binding_energy_eV": {"r²SCAN": 3.21, "HSE06": 2.8, "dielectric-dependent r²SCAN hybrid": 2.99}, "agreement": "All find attraction. They span 0.41 eV, or 14% of their mean size.", "by_charge": {"+3": {"r²SCAN at the core": "4 Si at 2.31–2.60 Å, 0.0 μB", "r²SCAN in the perfect crystal": "4 Si at 2.28–2.41 Å, 0.0 μB", "binding_eV": {"r²SCAN": 2.12, "HSE06": 2.1}}, "+2": {"r²SCAN at the core": "4 Si at 2.22–2.53 Å, 1.0 μB", "r²SCAN in the perfect crystal": "4 Si at 2.26–2.51 Å, 1.0 μB", "binding_eV": {"r²SCAN": 2.77, "HSE06": 2.72}}, "+1": {"r²SCAN at the core": "4 Si at 2.20–2.50 Å, 0.0 μB", "r²SCAN in the perfect crystal": "4 Si at 2.25–2.62 Å, 0.0 μB", "binding_eV": {"r²SCAN": 3.77, "HSE06": 3.73}}, "0": {"r²SCAN at the core": "leaves electrons in a band", "r²SCAN in the perfect crystal": "4 Si at 2.20–2.61 Å, 1.0 μB"}, "−1": {"r²SCAN at the core": "4 Si at 2.34–2.91 Å, 0.0 μB, but not stable while the clean core is neutral, so the core itself may hold these carriers", "r²SCAN in the perfect crystal": "4 Si at 2.18–2.65 Å, 0.0 μB"}, "−3": {"r²SCAN at the core": "leaves electrons in a band", "r²SCAN in the perfect crystal": "not calculated"}}, "charge_levels": {"about": "Transitions between the charges that count, in eV above the perfect crystal's valence edge, so with no shallow, hydrogen-like ones. HSE06 has only the charges that r²SCAN makes stable, or nearly so, in or near its gap, at the core or in the crystal. The core's are given only within the window in which the clean core stays neutral, as judged by the clean array's bands and by opening a bond to trap two carriers.", "r²SCAN": {"crystal's_gap": 2.61, "in_the_perfect_crystal": {"+3/+2": 1.36, "+2/+1": 1.81, "+1/0": 2.05, "0/−1": 2.45}, "window": [0.57, 1.74], "at_the_core": {"+3/+2": 0.71, "+2/+1": 0.81}, "binding_eV_with_the_Fermi_level_at_the_window's_ends": [2.12, 3.71]}, "HSE06": {"crystal's_gap": 3.14, "in_the_perfect_crystal": {"+3/+2": 1.85, "+2/+1": 2.23, "+1/0": 2.52, "0/−1": 2.86}, "window": [0.59, 2.27], "at_the_core": {"+3/+1": 1.22}, "binding_eV_with_the_Fermi_level_at_the_window's_ends": [2.1, 3.73]}}, "by_place": {"about": "r²SCAN's binding at each unlike place that it relaxed, with the charge +1 there and in the perfect crystal. It leaves out 3 where the defect didn't hold that charge or the other dislocation changed, which may be lower. The crystal has hexagonal and cubic sites, and the reference is the lower, so a place of the other sort includes their difference.", "columns": ["x from the core's middle (Å)", "y", "the clean site's volume (% over the crystal's)", "nearest atoms", "binding (eV)"], "rows": [[0.1, 0.7, 8.6, "4 Si at 2.20–2.50 Å", 3.77], [-1.4, -3.6, -6.8, "4 Si at 2.18–2.72 Å", 1.0]]}, "structures_in_r²SCAN": {"about": "Of the main states. Atoms are given in Å from the guest, with z along the line, and at the core y normal to (0001). The crystal's nearest neighbours are 1.89 Å apart. A Löwdin charge depends on its basis, and suits only a comparison of the two places.", "clean_core": {"period_ang": 3.08, "in_6.16_ang_of_line": {"rings_of_3_4_5_or_7_atoms": {"5": 6, "7": 10}, "atoms_without_their_four_usual_neighbours": {"Si bonded to 3 C and 1 Si": 8}}, "shortest_and_longest_bonds_ang": {"Si–C": [1.82, 2.07], "Si–Si": [2.26, 2.51]}, "least_and_greatest_bond_angle_deg": [85, 136]}, "at_the_core": {"ang_from_the_core's_middle": 0.8, "side": "level with its middle", "clean_site's_Voronoi_volume_percent_over_the_crystal's": 8.6, "clean_site's_neighbours": {"Si": 4}, "electron's_potential_energy_at_the_clean_site_over_the_far_atoms'_eV": -0.22, "nearest_atoms": "4 Si at 2.20–2.50 Å", "ang_off_its_site": 0.29, "host_atoms_that_moved_over_0.3_bonds": 1, "Lowdin_charge_e": 0.07, "moment_added_to_the_cell_muB": 0.0, "charge_correction_eV": 0.08, "atoms": ["Cl 0.00 0.00 0.00", "Si 2.19 0.15 0.01", "Si -1.41 -1.77 0.02", "Si -1.24 0.94 1.95", "Si -1.24 0.94 -1.95", "C 1.99 2.08 0.02", "C -0.11 0.02 3.11", "C -0.14 0.02 -3.13", "C -0.72 2.65 -1.54", "C -0.72 2.66 1.59", "C 2.74 -0.69 -1.56", "C 2.75 -0.69 1.57", "C -2.32 -1.86 -1.56", "C -2.32 -1.86 1.61"]}, "in_the_perfect_crystal": {"nearest_atoms": "4 Si at 2.28–2.41 Å", "ang_off_its_site": 0.06, "host_atoms_that_moved_over_0.3_bonds": 1, "Lowdin_charge_e": 0.12, "moment_added_to_the_cell_muB": 0.0, "charge_correction_eV": 0.71, "atoms": ["Cl 0.00 0.00 0.00", "Si -1.07 0.81 -1.84", "Si -1.07 0.82 1.84", "Si 2.14 0.82 0.00", "Si 0.00 -2.41 0.00", "C 0.91 -2.49 -1.57", "C 0.91 -2.49 1.57", "C -1.82 -2.49 0.00", "C 0.00 0.06 -3.10", "C 0.00 0.06 3.10", "C 2.69 0.05 -1.56", "C 2.69 0.05 1.56", "C -2.69 0.05 -1.55", "C -2.69 0.05 1.55", "C -0.90 2.61 -1.56", "C 1.80 2.61 0.00", "C -0.90 2.61 1.56", "Si 0.00 3.21 0.00"]}}, "notes_on_the_results": {"doubts": ["Our DFT code warned of gap_may_close in HSE06 and the dielectric-dependent r²SCAN hybrid."]}, "run_times": ["r²SCAN relaxation of the host alone in the dipole's cell, with a search for lower electronic states, in our DFT code (720 atoms): 504 s on 16 vCPUs (AMD EPYC).", "a search of a defect's sites and shapes, with the learned potential PET-MAD, 2 runs (720 to 768 atoms): 197 to 224 s each on 16 vCPUs (Intel Xeon).", "r²SCAN relaxation of the defect in the dipole's cell, with a search for lower electronic states, in our DFT code, 17 runs (720 atoms): 26 to 64 s each on one H100.", "relaxations with a learned potential, and not DFT, 12 runs (720 to 768 atoms): 6 to 14 s each on one shared H100.", "r²SCAN relaxation of the host after the guest has left, in the dipole's cell, with a search for lower electronic states, in our DFT code, 3 runs (720 atoms): 27 to 29 s each on one H100.", "HSE06 single point of the defect in the dipole's cell, with a search for lower electronic states, in our DFT code, 4 runs (720 atoms): 44 to 99 s each on one H100.", "HSE06 single point of the host alone in the dipole's cell, with a search for lower electronic states, in our DFT code (720 atoms): 39 s on one H200.", "r²SCAN relaxation of carriers that the clean core traps, in the dipole's cell, with a search for lower electronic states, in our DFT code, 2 runs (720 atoms): 547 to 781 s each on 16 vCPUs (AMD EPYC).", "HSE06 single point of carriers that the clean core traps, in the dipole's cell, with a search for lower electronic states, in our DFT code (720 atoms): 39 s on one H200.", "dielectric-dependent r²SCAN hybrid single point of the defect in the dipole's cell, with a search for lower electronic states, in our DFT code (720 atoms): 289 s on one H100.", "dielectric-dependent r²SCAN hybrid single point of the host alone in the dipole's cell, with a search for lower electronic states, in our DFT code (720 atoms): 57 s on one H200.", "r²SCAN relaxation of the host alone in the perfect supercell, with a search for lower electronic states, in our DFT code (768 atoms): 617 s on 16 vCPUs (AMD EPYC).", "r²SCAN relaxation of the defect in the perfect supercell, with a search for lower electronic states, in our DFT code, 10 runs (768 atoms): 27 to 48 s each on one H100.", "HSE06 single point of the defect in the perfect supercell, with a search for lower electronic states, in our DFT code, 5 runs (768 atoms): 46 to 51 s each on one H100.", "HSE06 single point of the host alone in the perfect supercell, with a search for lower electronic states, in our DFT code (768 atoms): 44 s on one H200.", "dielectric-dependent r²SCAN hybrid single point of the defect in the perfect supercell, with a search for lower electronic states, in our DFT code (768 atoms): 64 s on one H100.", "dielectric-dependent r²SCAN hybrid single point of the host alone in the perfect supercell, with a search for lower electronic states, in our DFT code (768 atoms): 69 s on one H200."]}